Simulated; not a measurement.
{"formula": "ZrCl2", "space_group": "R3m", "property": "Raman spectrum", "method": {"name": "harmonic modes at Γ, from force constants by displacements in r²SCAN+rVV10, and Born charges and Raman tensors by perturbation theory in r²SCAN, with Placzek's formula for a powder's areas at 532 nm and 300 K, off resonance", "program": "The DFT code, with our own scripts for the modes, their symmetries and their areas", "known_error": "In our tests on 40 insulators, half of 110 measured Raman lines were met within 1.4%, and nine in ten within 7%; the line of largest area was the one that is measured strongest in 8 of 10 crystals (whose spectra we took from memory), and no efficiency was set against a measured one."}, "notes": ["Strongest means of largest area. Widths aren't calculated, and a narrow line may stand taller.", "Only a few kinds of bond are examined in naming a mode's motion, so it may also stretch others.", "Stability away from Γ wasn't calculated."], "caution": "Some of these results are doubtful; see the notes after them.", "structure": {"cell": {"a": 3.389, "c": 19.378}, "sites": [["Zr", "3a", 0, 0, 0], ["Cl", "3a", 0, 0, 0.245], ["Cl", "3a", 0, 0, 0.4217]], "relaxed_in": "r²SCAN+rVV10", "starting_structure": "a measured one from the Crystallography Open Database"}, "values": {"lines_allowed_by_symmetry": 4, "strongest_line_cm-1": 258, "strongest_line_percent_of_area": 61, "strongest_line_efficiency_1e-9_per_cm_per_sr": 3300, "total_efficiency_1e-9_per_cm_per_sr": 5400, "lines": [{"frequency_cm-1": 199, "symmetry": "E", "area_percent_of_strongest": 1, "kinetic_energy_and_motion": "Cl 100%"}, {"frequency_cm-1": 258, "symmetry": "E", "area_percent_of_strongest": 100, "kinetic_energy_and_motion": "Cl 56%, Zr 44%"}, {"frequency_cm-1": 278, "symmetry": "A1", "area_percent_of_strongest": 62, "kinetic_energy_and_motion": "Cl 100%"}, {"frequency_cm-1": 343, "symmetry": "A1", "area_percent_of_strongest": "<1", "kinetic_energy_and_motion": "Cl 56%, Zr 44%; stretches Zr–Cl"}], "optical_modes_by_where_symmetry_allows_them": {"Raman and infrared": "2A1 + 2E"}, "mean_electronic_permittivity": 8.85}, "ground_state": {"method": "r²SCAN+rVV10", "program": "dft", "energy_above_hull_meV_per_atom": 0, "magnetic_order": "none"}, "notes_on_the_results": {"notes": ["For the three strongest lines, the sites with at least 15% of the kinetic energy are: Zr (44%), Cl1 (28%) and Cl2 (28%) in the E line at 258 cm⁻¹; Cl2 (50%) and Cl1 (50%) in the A1 line at 278 cm⁻¹; Cl2 (50%) and Cl1 (50%) in the E line at 199 cm⁻¹. An element's sites are numbered in the structure's order.", "With a least direct gap of only 1.57 eV in r²SCAN+rVV10, the Raman strengths are rough, and in our test a gap of 1.2 eV gave ZnO the wrong strongest line. They grow fast as a gap narrows, so any error in the gap shows in them, and a laser of 2.33 eV that is near the real gap, or above it, gives other strengths, by resonance.", "Polar modes are given at their transverse frequencies, with only the Raman area that is scattered within about 15 cm⁻¹ of those. Their longitudinal and oblique waves scatter at other frequencies, up to 351 cm⁻¹, and are left out of the lines, the total and the shares.", "The remaining notes are on the crystal's structure and ground state.", "Learned potentials relaxed some other structures of this formula and put them higher, and DFT didn't calculate them, so one may still be lower.", "At its size, the gap in r²SCAN+rVV10 is typically 20 to 40% too narrow, by our tests, and can be under half the real one."]}, "run_times": {"this_property": ["r²SCAN+rVV10 finite-difference Γ-point phonons with their ground state (3 atoms, 256 k-points): 21 s on 4 vCPUs (AMD EPYC).", "r²SCAN DFPT permittivity and Born charges with their ground state (3 atoms, 256 k-points, further k-points of its own for the field's response): 24 s on 4 vCPUs (AMD EPYC).", "r²SCAN DFPT Raman tensors and χ⁽²⁾ with their ground state (3 atoms, 7×7×7 k-mesh, 11×11×11 k-mesh for the density and further k-points of its own for the field's response): 36 s on 16 vCPUs (AMD EPYC).", "Together these used 13 vCPU-minutes."]}}